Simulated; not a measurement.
{"formula": "InGaF4", "space_group": "Cmcm", "property": "Raman spectrum", "method": {"name": "harmonic modes at Γ, from force constants, Born charges and Raman tensors by perturbation theory in r²SCAN, with Placzek's formula for a powder's areas at 532 nm and 300 K, off resonance", "program": "The DFT code, with our own scripts for the modes, their symmetries and their areas", "known_error": "In our tests on 40 insulators, half of 110 measured Raman lines were met within 1.4%, and nine in ten within 7%; the line of largest area was the one that is measured strongest in 8 of 10 crystals (whose spectra we took from memory), and no efficiency was set against a measured one."}, "notes": ["Strongest means of largest area. Widths aren't calculated, and a narrow line may stand taller.", "Only a few kinds of bond are examined in naming a mode's motion, so it may also stretch others.", "Wavevectors q are in the reciprocal axes of the conventional cell.", "The remaining notes are on the crystal's structure and ground state.", "The gap of a halide in r²SCAN is typically 25 to 35% too narrow, by our tests."], "caution": "Some of these results are doubtful; see the notes after them.", "values": {"lines_allowed_by_symmetry": 12, "strongest_line_cm-1": 51, "strongest_line_percent_of_area": 64, "strongest_line_efficiency_1e-9_per_cm_per_sr": 230, "total_efficiency_1e-9_per_cm_per_sr": 350, "lines": [{"frequency_cm-1": 31, "symmetry": "B1g", "area_percent_of_strongest": null, "kinetic_energy_and_motion": "In 100%"}, {"frequency_cm-1": 51, "symmetry": "Ag", "area_percent_of_strongest": 100, "kinetic_energy_and_motion": "In 100%"}, {"frequency_cm-1": 90, "symmetry": "B3g", "area_percent_of_strongest": 10, "kinetic_energy_and_motion": "In 99%"}, {"frequency_cm-1": 117, "symmetry": "Ag", "area_percent_of_strongest": 5, "kinetic_energy_and_motion": "F 100%"}, {"frequency_cm-1": 164, "symmetry": "B1g", "area_percent_of_strongest": 7, "kinetic_energy_and_motion": "F 100%"}, {"frequency_cm-1": 182, "symmetry": "B3g", "area_percent_of_strongest": 2, "kinetic_energy_and_motion": "F 100%"}, {"frequency_cm-1": 187, "symmetry": "B2g", "area_percent_of_strongest": "<1", "kinetic_energy_and_motion": "F 100%"}, {"frequency_cm-1": 192, "symmetry": "B1g", "area_percent_of_strongest": "<1", "kinetic_energy_and_motion": "F 100%"}, {"frequency_cm-1": 283, "symmetry": "Ag", "area_percent_of_strongest": 3, "kinetic_energy_and_motion": "F 100%"}, {"frequency_cm-1": 362, "symmetry": "B3g", "area_percent_of_strongest": "<1", "kinetic_energy_and_motion": "F 100%; stretches Ga–F"}, {"frequency_cm-1": 492, "symmetry": "Ag", "area_percent_of_strongest": 28, "kinetic_energy_and_motion": "F 100%; stretches Ga–F"}, {"frequency_cm-1": 568, "symmetry": "B3g", "area_percent_of_strongest": "<1", "kinetic_energy_and_motion": "F 100%; stretches Ga–F"}], "optical_modes_by_where_symmetry_allows_them": {"Raman": "4Ag + 3B1g + B2g + 4B3g", "infrared": "7B1u + 7B2u + 4B3u", "neither Raman nor infrared": "3Au"}, "mean_electronic_permittivity": 3.03}, "structure": {"cell": {"a": 3.829, "b": 13.172, "c": 7.503}, "sites": [["In", "4c", 0, 0.2729, 0.25], ["Ga", "4a", 0, 0, 0], ["F", "4b", 0, 0.5, 0], ["F", "4c", 0, 0.0336, 0.25], ["F", "8f", 0, 0.1372, 0.5527]], "relaxed_in": "r²SCAN", "starting_structure": "a calculated one, made by putting other elements into a structure from the Materials Project or the Crystallography Open Database and relaxing it with the learned potential PET-OMat"}, "ground_state": {"method": "r²SCAN", "program": "dft", "energy_above_hull_meV_per_atom": 29, "magnetic_order": "none"}, "notes_on_the_results": {"notes": ["Its lines under 50 cm⁻¹ aren't counted among the strongest, in the shares or in the efficiencies. They lie close to the laser's own line, and their areas go nearly as the inverse square of an unsure frequency. As calculated, and in percent of the strongest line above 50 cm⁻¹, the area is 9 at 31 cm⁻¹.", "For the three strongest lines above 50 cm⁻¹, the sites with at least 15% of the kinetic energy are: In (100%) in the Ag line at 51 cm⁻¹; F3 (99%) in the Ag line at 492 cm⁻¹; In (99%) in the B3g line at 90 cm⁻¹. An element's sites are numbered in the structure's order.", "The polar mode at 30 cm⁻¹ is so soft that a small error in the forces would move it far.", "Its harmonic spectrum, by frozen waves, has a mode of 77i cm⁻¹ at q = (1/2, 0, 0), so the crystal may distort at 0 K, and all of this is for the undistorted structure.", "The remaining notes are on the crystal's structure and ground state.", "The crystal lies 29 meV per atom above another structure of this formula, one from OQMD in space group C2/c."]}, "run_times": {"this_property": ["r²SCAN DFPT Γ-point phonons, permittivity and Born charges with their ground state (12 atoms, 48 k-points, further k-points of its own for the field's response): 24 s on 16 vCPUs (AMD EPYC).", "r²SCAN DFPT Raman tensors and χ⁽²⁾ with their ground state (12 atoms, 32 k-points, 256-point k-mesh for the density and further k-points of its own for the field's response): 75 s on 16 vCPUs (Intel Xeon).", "Together these used 26 vCPU-minutes."]}}